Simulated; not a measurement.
{"material": "Al₀.₁₈₇₅Ga₀.₈₁₂₅N/GaN on GaN(0001)", "family": "junctions of wurtzite nitrides and oxides", "design": {"substrate": "GaN", "face": "0001", "first": "Al0.1875Ga0.8125N", "second": "GaN"}, "junction": "Al₀.₁₈₇₅Ga₀.₈₁₂₅N/GaN on GaN(0001)", "substrate": "GaN", "face": "0001", "method": "VASP. Each layer is strained to the substrate's lattice and relaxed in r²SCAN+rVV10. Its band edges are HSE06's, plus the shift that spin–orbit coupling gives the valence edge in r²SCAN. A superlattice of the two, relaxed in r²SCAN, lines them up. An alloy's conduction edge is the centre of its lowest unfolded valley.", "check_against_measurements": {"summary": "Against ten measured wurtzite junctions, all with GaN or ZnO as one side, changes in the barrier for holes were worse than predicting none. That comes from ScAlN on GaN, which missed a second-hand value (Jin et al., 2020, as quoted by Lonergan et al., 2026) by 0.79 eV. Our DFT code gives the same barrier within 0.01, and the cause is unchecked. Scandium was left out of these rules after that was seen. The other nine missed by 0.07 on average, where their measured barriers average only 0.11 and none is over 0.25, so they miss the bar too. Of four barriers for electrons, two came out at about half the measured value, and one at over twice it. Larger barriers are unchecked, and the gaps weren't scored.", "properties": {"barrier for electrons": {"bar": "missed, with only four measured junctions against the six needed, which were 0.18 eV off on barriers that average 0.33", "least_change_taken_as_resolved": "0.35 eV"}, "barrier for holes": {"bar": "missed, with an error in a change of 0.25 eV, or 0.09 without one junction with scandium, where predicting no change has 0.17 and the bar is half of that", "least_change_taken_as_resolved": "0.35 eV"}}, "failed": {"barrier for holes, counting one junction with scandium, which was then left out of the family": "an error in a change of 0.25 eV, against a bar of 0.09 and 0.17 for predicting no change"}}, "limits": "The atoms are at rest and the interfaces abrupt. Each layer is taken as coherent and uniform, whether or not it could be grown so. This method's gaps are mostly too small, by up to about 0.3 eV in cubic III–V compounds, 0.5 in cubic II–VI ones and 0.9 in ZnO, so it can close a narrow gap that is really open. On this polar face the layers' polarisation gives them fields. The barriers are the steps at the interfaces, without those. An alloy's small cell can split its top valence bands without any strain, which lifts its valence edge. The small cell also mixes the valleys, so the conduction edge can lie 0.3 eV above the cell's lowest level, and is then uncertain by about 0.1. The line-up is the mean over two cuts of the alloy's cell, of which the first is shown.", "definition": "A barrier is the step in energy that a carrier meets in passing from the first layer into the second, as the mean of the superlattice's two interfaces. For electrons it is the second layer's conduction edge less the first's, and for holes the first layer's valence edge less the second's.", "barriers_eV": {"HSE06": {"electrons": -0.211, "holes": -0.14}, "HSE06 with spin–orbit coupling": {"electrons": -0.211, "holes": -0.138}}, "alignment_as_calculated": "of type I, with both carriers in the second layer, though its smaller barrier is near enough to zero for the method's error to change the type", "fields_along_0001_in_the_superlattices_layers_MV_per_cm": [0.7, -0.6], "first_layer": {"material": "Al0.1875Ga0.8125N", "cell": "one special quasirandom structure of 32 atoms", "unstrained_a_by_Vegards_law_A": 3.167, "mean_strain_in_plane_percent": 0.47, "strain_along_growth_axis_percent": -0.15, "mean_tensile_stress_in_plane_GPa": 2.3, "mean_bond_lengths_A": {"Al–N": 1.901, "Ga–N": 1.951}, "band_gap_eV": {"HSE06": 3.575, "HSE06 with spin–orbit coupling": 3.572}, "HSE06_valleys_above_conduction_edge_eV": {"Γ": [0.0], "U": [1.95, 1.97, 1.95], "K": [2.77], "M": [2.78, 2.81, 2.78]}, "r2SCAN_splitting_of_top_two_valence_bands_by_strain_and_the_cells_low_symmetry_eV": 0.005, "structure_before_relaxing": {"cell_A": [[6.364, 0.0, 0.0], [-3.182, 5.511, 0.0], [0.0, 0.0, 10.255]], "symbols": ["Al", "N", "Ga", "N", "Ga", "N", "Ga", "N", "Ga", "N", "Ga", "N", "Ga", "N", "Ga", "N", "Al", "N", "Ga", "N", "Ga", "N", "Ga", "N", "Ga", "N", "Al", "N", "Ga", "N", "Ga", "N"], "positions_A": [[0.0, 1.837, 1.282], [0.0, 1.837, 3.205], [1.591, 0.919, 3.846], [1.591, 0.919, 0.641], [0.0, 1.837, 6.409], [0.0, 1.837, 8.332], [1.591, 0.919, 8.973], [1.591, 0.919, 5.768], [-1.591, 4.593, 1.282], [-1.591, 4.593, 3.205], [0.0, 3.674, 3.846], [0.0, 3.674, 0.641], [-1.591, 4.593, 6.409], [-1.591, 4.593, 8.332], [0.0, 3.674, 8.973], [0.0, 3.674, 5.768], [3.182, 1.837, 1.282], [3.182, 1.837, 3.205], [4.773, 0.919, 3.846], [4.773, 0.919, 0.641], [3.182, 1.837, 6.409], [3.182, 1.837, 8.332], [4.773, 0.919, 8.973], [4.773, 0.919, 5.768], [1.591, 4.593, 1.282], [1.591, 4.593, 3.205], [3.182, 3.674, 3.846], [3.182, 3.674, 0.641], [1.591, 4.593, 6.409], [1.591, 4.593, 8.332], [3.182, 3.674, 8.973], [3.182, 3.674, 5.768]]}, "structure_after_relaxing": {"cell_A": [[6.364, 0.0, 0.0], [-3.182, 5.511, 0.0], [0.0, 0.0, 10.269]], "symbols": ["Al", "N", "Ga", "N", "Ga", "N", "Ga", "N", "Ga", "N", "Ga", "N", "Ga", "N", "Ga", "N", "Al", "N", "Ga", "N", "Ga", "N", "Ga", "N", "Ga", "N", "Al", "N", "Ga", "N", "Ga", "N"], "positions_A": [[-0.0, 1.835, 1.272], [-0.0, 1.837, 3.161], [1.592, 0.925, 3.822], [1.594, 0.958, 0.695], [0.0, 1.835, 6.41], [-0.0, 1.834, 8.36], [1.593, 0.921, 8.998], [1.591, 0.921, 5.773], [-1.593, 4.591, 1.283], [-1.626, 4.573, 3.236], [-0.0, 3.668, 3.833], [0.0, 3.636, 0.672], [-1.598, 4.591, 6.399], [-1.593, 4.596, 8.357], [-0.0, 3.674, 8.986], [0.0, 3.672, 5.783], [3.182, 1.838, 1.283], [3.182, 1.879, 3.182], [4.772, 0.925, 3.822], [4.77, 0.958, 0.695], [3.182, 1.842, 6.401], [3.182, 1.837, 8.351], [4.771, 0.921, 8.998], [4.773, 0.921, 5.773], [1.593, 4.591, 1.283], [1.626, 4.573, 3.236], [3.182, 3.668, 3.828], [3.182, 3.633, 0.667], [1.598, 4.591, 6.399], [1.593, 4.596, 8.357], [3.182, 3.672, 8.988], [3.182, 3.671, 5.726]]}}, "second_layer": {"material": "GaN", "cell": "four atoms", "unstrained_a_by_Vegards_law_A": 3.182, "mean_strain_in_plane_percent": 0.0, "strain_along_growth_axis_percent": -0.0, "mean_tensile_stress_in_plane_GPa": 0.0, "mean_bond_lengths_A": {"Ga–N": 1.947}, "band_gap_eV": {"HSE06": 3.224, "HSE06 with spin–orbit coupling": 3.223}, "HSE06_valleys_above_conduction_edge_eV": {"Γ": [-0.0], "U": [2.18, 2.18, 2.18], "K": [3.11], "M": [3.15, 3.15, 3.15]}, "r2SCAN_splitting_of_top_two_valence_bands_eV": 0.004, "structure_before_relaxing": {"cell_A": [[3.182, 0.0, 0.0], [-1.591, 2.756, 0.0], [0.0, 0.0, 5.181]], "symbols": ["Ga", "N", "Ga", "N"], "positions_A": [[0.0, 1.837, 1.295], [0.0, 1.837, 3.238], [1.591, 0.919, 3.886], [1.591, 0.919, 0.648]]}, "structure_after_relaxing": {"cell_A": [[3.182, 0.0, 0.0], [-1.591, 2.756, 0.0], [0.0, 0.0, 5.181]], "symbols": ["Ga", "N", "Ga", "N"], "positions_A": [[0.0, 1.837, 1.291], [0.0, 1.837, 3.243], [1.591, 0.919, 3.881], [1.591, 0.919, 0.652]]}}, "superlattice_before_relaxing": {"cell_A": [[6.364, 0.0, 0.0], [-3.182, 5.511, 0.0], [0.0, 0.0, 30.946]], "symbols": ["Al", "N", "Ga", "N", "Ga", "N", "Ga", "N", "Ga", "N", "Ga", "N", "Ga", "N", "Ga", "N", "Al", "N", "Ga", "N", "Ga", "N", "Ga", "N", "Ga", "N", "Al", "N", "Ga", "N", "Ga", "N", "Al", "N", "Ga", "N", "Ga", "N", "Ga", "N", "Al", "N", "Ga", "N", "Ga", "N", "Al", "N", "Ga", "N", "Ga", "N", "Ga", "N", "Ga", "N", "Ga", "N", "Ga", "N", "Ga", "N", "Ga", "N", "Ga", "N", "Ga", "N", "Ga", "N", "Ga", "N", "Ga", "N", "Ga", "N", "Ga", "N", "Ga", "N", "Ga", "N", "Ga", "N", "Ga", "N", "Ga", "N", "Ga", "N", "Ga", "N", "Ga", "N", "Ga", "N"], "positions_A": [[-0.0, 1.835, 1.272], [-0.0, 1.837, 3.161], [1.592, 0.925, 3.822], [1.594, 0.958, 0.695], [0.0, 1.835, 6.41], [-0.0, 1.834, 8.36], [1.593, 0.921, 8.998], [1.591, 0.921, 5.773], [-1.593, 4.591, 1.283], [-1.626, 4.573, 3.236], [-0.0, 3.668, 3.833], [0.0, 3.636, 0.672], [-1.598, 4.591, 6.399], [-1.593, 4.596, 8.357], [-0.0, 3.674, 8.986], [-0.0, 3.672, 5.783], [3.182, 1.838, 1.283], [3.182, 1.879, 3.182], [4.772, 0.925, 3.822], [4.77, 0.958, 0.695], [3.182, 1.842, 6.401], [3.182, 1.837, 8.351], [4.771, 0.921, 8.998], [4.773, 0.921, 5.773], [1.593, 4.591, 1.283], [1.626, 4.573, 3.236], [3.182, 3.668, 3.828], [3.182, 3.633, 0.667], [1.598, 4.591, 6.399], [1.593, 4.596, 8.357], [3.182, 3.672, 8.988], [3.182, 3.671, 5.726], [-0.0, 1.835, 11.54], [-0.0, 1.837, 13.43], [1.592, 0.925, 14.09], [1.594, 0.958, 10.963], [-1.593, 4.591, 11.552], [-1.626, 4.573, 13.505], [-0.0, 3.668, 14.102], [0.0, 3.636, 10.941], [3.182, 1.838, 11.552], [3.182, 1.879, 13.45], [4.772, 0.925, 14.09], [4.77, 0.958, 10.963], [1.593, 4.591, 11.552], [1.626, 4.573, 13.505], [3.182, 3.668, 14.097], [3.182, 3.633, 10.936], [0.0, 1.837, 16.694], [-0.0, 1.837, 18.646], [1.591, 0.919, 19.284], [1.591, 0.919, 16.055], [0.0, 1.837, 21.875], [-0.0, 1.837, 23.827], [1.591, 0.919, 24.465], [1.591, 0.919, 21.236], [0.0, 1.837, 27.055], [-0.0, 1.837, 29.007], [1.591, 0.919, 29.646], [1.591, 0.919, 26.417], [-1.591, 4.593, 16.694], [-1.591, 4.593, 18.646], [-0.0, 3.674, 19.284], [0.0, 3.674, 16.055], [-1.591, 4.593, 21.875], [-1.591, 4.593, 23.827], [-0.0, 3.674, 24.465], [0.0, 3.674, 21.236], [-1.591, 4.593, 27.055], [-1.591, 4.593, 29.007], [-0.0, 3.674, 29.646], [0.0, 3.674, 26.417], [3.182, 1.837, 16.694], [3.182, 1.837, 18.646], [4.773, 0.919, 19.284], [4.773, 0.919, 16.055], [3.182, 1.837, 21.875], [3.182, 1.837, 23.827], [4.773, 0.919, 24.465], [4.773, 0.919, 21.236], [3.182, 1.837, 27.055], [3.182, 1.837, 29.007], [4.773, 0.919, 29.646], [4.773, 0.919, 26.417], [1.591, 4.593, 16.694], [1.591, 4.593, 18.646], [3.182, 3.674, 19.284], [3.182, 3.674, 16.055], [1.591, 4.593, 21.875], [1.591, 4.593, 23.827], [3.182, 3.674, 24.465], [3.182, 3.674, 21.236], [1.591, 4.593, 27.055], [1.591, 4.593, 29.007], [3.182, 3.674, 29.646], [3.182, 3.674, 26.417]]}, "superlattice_after_relaxing": {"cell_A": [[6.364, 0.0, 0.0], [-3.182, 5.511, 0.0], [0.0, 0.0, 30.946]], "symbols": ["Al", "N", "Ga", "N", "Ga", "N", "Ga", "N", "Ga", "N", "Ga", "N", "Ga", "N", "Ga", "N", "Al", "N", "Ga", "N", "Ga", "N", "Ga", "N", "Ga", "N", "Al", "N", "Ga", "N", "Ga", "N", "Al", "N", "Ga", "N", "Ga", "N", "Ga", "N", "Al", "N", "Ga", "N", "Ga", "N", "Al", "N", "Ga", "N", "Ga", "N", "Ga", "N", "Ga", "N", "Ga", "N", "Ga", "N", "Ga", "N", "Ga", "N", "Ga", "N", "Ga", "N", "Ga", "N", "Ga", "N", "Ga", "N", "Ga", "N", "Ga", "N", "Ga", "N", "Ga", "N", "Ga", "N", "Ga", "N", "Ga", "N", "Ga", "N", "Ga", "N", "Ga", "N", "Ga", "N"], "positions_A": [[-0.0, 1.835, 1.261], [-0.0, 1.838, 3.15], [1.592, 0.926, 3.812], [1.593, 0.959, 0.682], [0.0, 1.834, 6.407], [0.0, 1.833, 8.359], [1.593, 0.921, 9.002], [1.591, 0.921, 5.766], [-1.594, 4.592, 1.275], [-1.626, 4.572, 3.228], [-0.0, 3.668, 3.824], [-0.0, 3.636, 0.661], [-1.598, 4.591, 6.394], [-1.593, 4.595, 8.355], [-0.0, 3.673, 8.988], [-0.0, 3.671, 5.776], [3.182, 1.839, 1.271], [3.182, 1.88, 3.17], [4.772, 0.926, 3.812], [4.771, 0.959, 0.682], [3.182, 1.841, 6.395], [3.182, 1.836, 8.349], [4.771, 0.921, 9.002], [4.773, 0.921, 5.766], [1.594, 4.592, 1.275], [1.626, 4.572, 3.228], [3.182, 3.667, 3.821], [3.182, 3.633, 0.653], [1.598, 4.591, 6.394], [1.593, 4.595, 8.355], [3.182, 3.671, 8.991], [3.182, 3.671, 5.72], [0.0, 1.835, 11.548], [0.0, 1.836, 13.438], [1.592, 0.925, 14.105], [1.594, 0.958, 10.968], [-1.593, 4.591, 11.56], [-1.627, 4.572, 13.514], [0.0, 3.667, 14.114], [-0.0, 3.635, 10.945], [3.182, 1.837, 11.559], [3.182, 1.879, 13.458], [4.772, 0.925, 14.105], [4.77, 0.958, 10.968], [1.593, 4.591, 11.56], [1.627, 4.572, 13.514], [3.182, 3.666, 14.105], [3.182, 3.632, 10.941], [0.0, 1.835, 16.697], [0.0, 1.836, 18.649], [1.592, 0.917, 19.28], [1.591, 0.92, 16.057], [0.0, 1.838, 21.871], [0.0, 1.838, 23.828], [1.591, 0.919, 24.467], [1.592, 0.918, 21.236], [-0.0, 1.837, 27.062], [-0.0, 1.836, 29.017], [1.592, 0.923, 29.661], [1.591, 0.919, 26.423], [-1.599, 4.588, 16.681], [-1.594, 4.591, 18.639], [0.0, 3.675, 19.277], [0.0, 3.67, 16.062], [-1.59, 4.593, 21.874], [-1.591, 4.593, 23.831], [0.0, 3.675, 24.47], [0.0, 3.675, 21.234], [-1.591, 4.596, 27.064], [-1.591, 4.597, 29.022], [0.0, 3.674, 29.653], [-0.0, 3.675, 26.427], [3.182, 1.844, 16.688], [3.182, 1.839, 18.644], [4.772, 0.917, 19.28], [4.773, 0.92, 16.057], [3.182, 1.837, 21.874], [3.182, 1.838, 23.831], [4.774, 0.919, 24.467], [4.772, 0.918, 21.236], [3.182, 1.836, 27.059], [3.182, 1.835, 29.013], [4.772, 0.923, 29.661], [4.773, 0.919, 26.423], [1.599, 4.588, 16.681], [1.594, 4.591, 18.639], [3.182, 3.674, 19.284], [3.182, 3.669, 16.004], [1.59, 4.593, 21.874], [1.591, 4.593, 23.831], [3.182, 3.675, 24.47], [3.182, 3.675, 21.239], [1.591, 4.596, 27.064], [1.591, 4.597, 29.022], [3.182, 3.672, 29.65], [3.182, 3.676, 26.427]]}, "run_times": ["r²SCAN+rVV10 relaxation of a strained layer in VASP, 2 runs (4 to 32 atoms): 84 to 2,095 s each on 16 vCPUs (Intel Xeon).", "r²SCAN and HSE06 levels of a strained layer in VASP, 2 runs (4 to 32 atoms): 319 to 1,889 s each on 16 vCPUs (AMD EPYC).", "r²SCAN levels of a strained layer, without and with spin–orbit coupling, in VASP, 2 runs (4 to 32 atoms): 88 to 968 s each on 16 vCPUs (AMD EPYC, Intel Xeon).", "r²SCAN relaxation of the superlattice in VASP, 2 runs (96 atoms): 760 to 1,308 s each on 60 vCPUs (AMD EPYC, Intel Xeon)."]}